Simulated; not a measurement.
{"formula": "Ge4SeS3", "space_group": "P-1", "property": "a dopant's or impurity's charge states, levels and formation energy", "of": {"defect": "interstitial Au"}, "series": ["Guests between the atoms in Ge4SeS3 (P-1)", "Au between the atoms in different crystals"], "results": {"r²SCAN+rVV10": {"method": {"name": "r²SCAN+rVV10 supercell at one k-point, searched from several starting structures in PBEsol, with more supplied afterwards, corrected for its size, and set against HSE06's band edges, with the energies of the states that are stable or nearly so from a larger supercell of 144 atoms at four k-points", "program": "VASP 6.6.1 for the supercells and the alignment of the band edges, and our DFT code for the host's permittivities, gap in HSE06 and competing phases, with our own scripts for the search, the relaxations and the size correction", "known_error": "As it's run here, against 10 measured levels of interstitials (all in Si or Ge), this method was 0.08 eV off on average, or 7% of the gap (18% at worst), where guessing mid-gap is 27% off. Any that it didn't find in the gap (2) count as at its edge. That passed our mark. As it's run here, against 33 measured levels of 4d and 5d metals on a site (21 in Si or Ge), this method was 0.18 eV off on average, or 14% of the gap (35% at worst), and mostly too high, where guessing mid-gap is 26% off. Any that it didn't find in the gap (5) count as at its edge. That passed our mark. The tests of the method as it's run here weren't blind: the calculation, and our rules for which values count, were refined after results on those cases had been seen, though nothing was fitted to them. Formation energies were checked only for 8 interstitial 3d metals in Si, and were 0.43 eV (16%) from measured ones on average, and mostly too low.", "formation_energies": "They are VASP's, all raised by 0.03 eV, which is our DFT code's difference from it on single points at a charge of +1, each with its own elements. That is because VASP's PAW files here are lighter."}, "values": {"host_band_gap_in_HSE06_eV": 1.62, "stable_charges": [1, -1, -3], "further_charges_may_be_stable": true, "transition_levels": [{"charges": "+1/-1", "above_valence_band_eV": 1.04, "below_conduction_band_eV": 0.58}, {"charges": "-1/-3", "above_valence_band_eV": 1.07, "below_conduction_band_eV": 0.55}], "formation_energy_with_fermi_level_at_valence_band_top_eV": {"+3": 0.71, "+1": 0.61, "0": 1.78, "-1": 2.68, "-2": 3.97, "-3": 4.82}, "formation_energy_with_fermi_level_in_mid_gap_eV": 1.41, "growth_for_these_energies": {"favours_the_defect": "most", "chemical_potentials_from_elements_at_0_K_eV": {"Au": 0.0}, "in_equilibrium_with": ["elemental Au"]}}, "bader_charges": {"method": "Bader's partition of r²SCAN+rVV10's density in our DFT code, on VASP's structures and spins, in units of e. They are usually much smaller than formal charges.", "by_the_cell's_charge": {"+1": {"guest": -0.16, "nearest_neighbours": [{"element": "Ge", "count": 3, "mean_charge": 0.89, "in_the_perfect_crystal": 0.8}, {"element": "S", "count": 1, "mean_charge": -0.72, "in_the_perfect_crystal": -0.86}]}, "−1": {"guest": -0.29, "nearest_neighbours": [{"element": "Ge", "count": 3, "mean_charge": 0.81, "in_the_perfect_crystal": 0.84}, {"element": "S", "count": 2, "mean_charge": -0.83, "in_the_perfect_crystal": -0.86}]}, "−3": {"guest": -0.24, "nearest_neighbours": [{"element": "Ge", "count": 3, "mean_charge": 0.65, "in_the_perfect_crystal": 0.84}, {"element": "S", "count": 3, "mean_charge": -0.85, "in_the_perfect_crystal": -0.86}]}}}, "second_code": {"method": "Our DFT code repeated the stable states in r²SCAN+rVV10 as single points on VASP's structures and spins, with its own PAW files and its own energies of the elements. It then searched each for a lower electronic state, with the spin free and the atoms held. The structures, the band edges, any change in a larger supercell and any hydrogen-like estimate are taken from the first calculation, so those aren't checked.", "levels_above_valence_band": {"(+1/−1)": {"VASP_eV": 1.04, "dft_eV": 1.05, "difference_as_percent_of_the_gap": 0.9}, "(−1/−3)": {"VASP_eV": 1.07, "dft_eV": 1.08, "difference_as_percent_of_the_gap": 0.7}}, "formation_energy_from_the_elements_in_mid_gap": {"VASP_eV": 1.39, "dft_eV": 1.42, "difference_as_percent": 2.1}, "search_by_charge": {"+1": "It found no state more than 0.05 eV lower.", "−1": "It found no state more than 0.05 eV lower.", "−3": "It found no state more than 0.05 eV lower."}}, "g0w0": {"method": "Our DFT code ran G₀W₀ from r²SCAN, without spin–orbit coupling, on the host's own cell, with a k-mesh of 3×3×2, and on the defect's closed shells, with the supercell's 64 sites and one k-point. A closed shell's quasiparticle gives the level with the atoms held, and our own code corrects that for the cell's size, taking its charge as a point. VASP's energy of the relaxation that follows is added where an electron leaves, and subtracted where one arrives. A level that takes several electrons at once is the mean of its steps. These levels weren't converged in the cell's size or checked against measurements, and a d or f level can depend strongly on the functional from which G₀W₀ starts.", "host's_gap_eV": 1.77, "levels": {"(+1/−1)": {"r²SCAN+rVV10's_level_as_percent_of_HSE06's_gap": 64, "G₀W₀'s_level_above_its_valence_band_eV": 1.16, "as_percent_of_its_gap": 66, "steps": [{"from_charge": 1, "to_charge": 0, "G₀W₀'s_level_with_the_atoms_held_eV": 1.52, "r²SCAN+rVV10's_relaxation_energy_eV": 0.29, "change_in_a_larger_supercell_eV": 0.1}, {"from_charge": -1, "to_charge": 0, "G₀W₀'s_level_with_the_atoms_held_eV": 0.71, "r²SCAN+rVV10's_relaxation_energy_eV": 0.33, "change_in_a_larger_supercell_eV": -0.04}]}}}}, "HSE06": {"method": {"name": "HSE06 supercell at one k-point, with the atoms relaxed from where r²SCAN+rVV10 left them after a search in PBEsol, and from the structures that were supplied afterwards, and corrected for its size, with r²SCAN+rVV10's changes of energy in a larger supercell of 144 atoms at four k-points", "program": "Our DFT code, after the semilocal runs in VASP 6.6.1, with our own scripts for the search, the relaxations and the size correction", "known_error": "As it's run here, against 9 measured levels of interstitials (all in Si or Ge), this method was 0.13 eV off on average, or 12% of the gap (28% at worst), where guessing mid-gap is 26% off. Any that it didn't find in the gap (2) count as at its edge. That missed our pass mark, since it lacked over a fifth of the levels. It gave no value for 1 more. As it's run here, against 33 measured levels of 4d and 5d metals on a site (21 in Si or Ge), this method was 0.12 eV off on average, or 10% of the gap (32% at worst), and mostly too high, where guessing mid-gap is 26% off. Any that it didn't find in the gap (6) count as at its edge. That passed our mark. The tests of the method as it's run here weren't blind: the calculation, and our rules for which values count, were refined after results on those cases had been seen, though nothing was fitted to them."}, "values": {"host_band_gap_eV": 1.64, "stable_charges": [1, -1, -3], "further_charges_may_be_stable": true, "transition_levels": [{"charges": "+1/-1", "above_valence_band_eV": 1.1, "below_conduction_band_eV": 0.54}, {"charges": "-1/-3", "above_valence_band_eV": 1.18, "below_conduction_band_eV": 0.46}]}}, "DD-RSH-CAM": {"method": {"name": "DD-RSH-CAM supercell at one k-point, with the atoms relaxed from where r²SCAN+rVV10 left them after a search in PBEsol, and from the structures that were supplied afterwards, and corrected for its size, with r²SCAN+rVV10's changes of energy in a larger supercell of 144 atoms at four k-points", "program": "Our DFT code, after the semilocal runs in VASP 6.6.1, with our own scripts for the search, the relaxations and the size correction", "known_error": "As it's run here, against 9 measured levels of interstitials (all in Si or Ge), this method was 0.23 eV off on average, or 20% of the gap (54% at worst), and mostly too high, where guessing mid-gap is 26% off. Any that it didn't find in the gap (2) count as at its edge. That missed our pass mark, since it lacked over a fifth of the levels. It gave no value for 1 more. As it's run here, against 31 measured levels of 4d and 5d metals on a site (21 in Si or Ge), this method was 0.17 eV off on average, or 13% of the gap (32% at worst), and mostly too high, where guessing mid-gap is 25% off. Any that it didn't find in the gap (6) count as at its edge. That passed our mark. It gave no value for 2 more. The tests of the method as it's run here weren't blind: the calculation, and our rules for which values count, were refined after results on those cases had been seen, though nothing was fitted to them."}, "values": {"host_band_gap_eV": 1.57, "stable_charges": [1, -1, -3], "further_charges_may_be_stable": true, "transition_levels": [{"charges": "+1/-1", "above_valence_band_eV": 1.1, "below_conduction_band_eV": 0.47}, {"charges": "-1/-3", "above_valence_band_eV": 1.18, "below_conduction_band_eV": 0.4}]}}}, "formation_energy_from_the_elements_in_mid_gap": {"about": "The guest comes from its element at 0 K, and any atom that it replaces returns to its own, so no compound limits their chemical potentials. The Fermi level is in the middle of HSE06's gap, and each method has its own lowest charge there. The elements have r²SCAN's structures and magnetic orders in each method, but for weak moments and moves worth under 0.05 eV, and any change that r²SCAN found in a larger supercell is added in each. Unless it's noted otherwise, the r²SCAN and rev-vdW-DF2 values are VASP's, shifted by our DFT code's difference from it on single points in r²SCAN. The HSE06 value comes from the same code and supercells as its levels, with no dispersion forces. The rev-vdW-DF2 value comes from single points in VASP on r²SCAN's structures and spins, at each charge within 0.5 eV of the lowest in r²SCAN. HSE06's and rev-vdW-DF2's formation energies haven't been checked against measurements.", "r²SCAN+rVV10": {"program": "VASP, shifted towards our DFT code", "charge": 1, "energy_eV": 1.42}, "HSE06": {"program": "our DFT code", "charge": 1, "energy_eV": 1.36, "by_charge_with_fermi_level_at_valence_band_top_eV": {"+1": 0.55, "−1": 2.74, "−3": 5.09}}, "rev-vdW-DF2": {"program": "VASP, shifted towards our DFT code", "charge": 1, "energy_eV": 1.53}, "agreement": {"on_the_sign": "they agree", "spread_eV": 0.17, "spread_as_percent_of_the_mean_size": 12}}, "explaining_quantities": {"about": "These are for the first supercell, and the charges that came out stable, except those whose energy is only an estimate. Each functional relaxes from the last one's structure, and stops once it's predicted to gain under 8 meV more (16 in r²SCAN, after its first step), so distances may be a few hundredths of an Å off its own minimum, or still the last one's. One k-point can split bonds that should be equal, by as much as 6% for a soft centre in a narrow gap, and so a splitting of that size doesn't show a real distortion. A guest's move off its site may be false too. Orbitals are Kohn–Sham ones at the supercell's one k-point, which misses the band edges, and count from that functional's own valence-band top with no correction for the cell's charge, so they aren't transition levels. The nearest atoms needn't all be bonded.", "host_band_edges_on_r²SCAN+rVV10's_structure_with_the_mean_potentials_aligned": {"r²SCAN+rVV10": {"valence_band_top_eV": 0.0, "conduction_band_bottom_eV": 1.24}, "HSE06": {"valence_band_top_eV": -0.19, "conduction_band_bottom_eV": 1.43}}, "host_static_permittivity_in_r²SCAN_principal_values": [16.8, 17.2, 20.9], "r²SCAN+rVV10": {"moments_and_shares": "within VASP's atomic spheres", "by_charge": {"+1": {"nearest_atoms_Å": {"S": [2.31], "Ge": [2.4, 2.48, 2.72]}, "the_cell's_moment_μB": 0, "highest_filled_orbital": {"eV": -0.13, "percent_on_the_guest": 10}, "lowest_empty_orbital": {"eV": 1.21, "percent_on_the_guest": 10}}, "-1": {"nearest_atoms_Å": {"Ge": [2.39, 2.4, 2.89], "S": [2.54, 2.86]}, "largest_move_of_a_host_atom_Å": 1.15, "the_cell's_moment_μB": 0, "highest_filled_orbital": {"eV": 0.42, "percent_on_the_guest": 14}, "lowest_empty_orbital": {"eV": 1.3, "percent_on_the_guest": 2}}, "-3": {"nearest_atoms_Å": {"Ge": [2.48, 2.67, 2.7], "S": [2.53, 2.78, 2.79]}, "largest_move_of_a_host_atom_Å": 1.57, "the_cell's_moment_μB": 0, "highest_filled_orbital": {"eV": 0.36, "percent_on_the_guest": 2}, "lowest_empty_orbital": {"eV": 1.35, "percent_on_the_guest": 6}}}}, "HSE06": {"moments_and_shares": "Hirshfeld's and Voronoi's, in our DFT code", "by_charge": {"+1": {"nearest_atoms_Å": {"S": [2.33], "Ge": [2.41, 2.5, 2.76]}, "largest_move_of_a_host_atom_Å": 0.5, "the_cell's_moment_μB": 0, "highest_filled_orbital": {"eV": -0.13, "percent_on_the_guest": 7}, "lowest_empty_orbital": {"eV": 1.65, "percent_on_the_guest": 5}}, "-1": {"nearest_atoms_Å": {"Ge": [2.4, 2.41, 2.91], "S": [2.53, 2.88]}, "largest_move_of_a_host_atom_Å": 1.14, "the_cell's_moment_μB": 0, "highest_filled_orbital": {"eV": 0.47, "percent_on_the_guest": 10}, "lowest_empty_orbital": {"eV": 1.71, "percent_on_the_guest": 1}}, "-3": {"nearest_atoms_Å": {"Ge": [2.48, 2.72, 2.75], "S": [2.5, 2.78, 2.78]}, "largest_move_of_a_host_atom_Å": 1.53, "the_cell's_moment_μB": 0, "highest_filled_orbital": {"eV": 0.39, "percent_on_the_guest": 2}, "lowest_empty_orbital": {"eV": 1.75, "percent_on_the_guest": 3}}}}, "DD-RSH-CAM": {"moments_and_shares": "Hirshfeld's and Voronoi's, in our DFT code", "by_charge": {"+1": {"nearest_atoms_Å": {"S": [2.35], "Ge": [2.42, 2.52, 2.76]}, "largest_move_of_a_host_atom_Å": 0.53, "the_cell's_moment_μB": 0, "highest_filled_orbital": {"eV": -0.13, "percent_on_the_guest": 5}, "lowest_empty_orbital": {"eV": 1.62, "percent_on_the_guest": 5}}, "-1": {"nearest_atoms_Å": {"Ge": [2.42, 2.43, 2.91], "S": [2.55, 2.89]}, "largest_move_of_a_host_atom_Å": 1.16, "the_cell's_moment_μB": 0, "highest_filled_orbital": {"eV": 0.46, "percent_on_the_guest": 10}, "lowest_empty_orbital": {"eV": 1.67, "percent_on_the_guest": 1}}, "-3": {"nearest_atoms_Å": {"Ge": [2.5, 2.73, 2.76], "S": [2.53, 2.8, 2.8]}, "largest_move_of_a_host_atom_Å": 1.55, "the_cell's_moment_μB": 0, "highest_filled_orbital": {"eV": 0.4, "percent_on_the_guest": 2}, "lowest_empty_orbital": {"eV": 1.71, "percent_on_the_guest": 2}}}}}, "structure": {"host": {"relaxed_in": "r²SCAN+rVV10", "relaxed_by": "our DFT code", "cell": {"a": 5.773, "b": 5.773, "c": 11.269, "alpha": 101.96, "beta": 101.63, "gamma": 101.46}, "sites": [["Ge", "2i", 0.1141, 0.2519, 0.1172], ["Ge", "2i", 0.2436, 0.6238, 0.6297], ["Ge", "2i", 0.2426, 0.8629, 0.371], ["Ge", "2i", 0.3783, 0.2491, 0.8775], ["Se", "2i", 0.299, 0.2985, 0.3499], ["S", "2i", 0.1939, 0.2135, 0.657], ["S", "2i", 0.2077, 0.6946, 0.1495], ["S", "2i", 0.2966, 0.8087, 0.8512]], "starting_structure": "an ordered model of a disordered alloy, made by putting other elements into a structure from the Materials Project or the Crystallography Open Database and relaxing it with the learned potential PET-OMat"}, "defect_in_r²SCAN+rVV10": {"supercell_vectors_Å": [[2.353, -11.303, 0.0], [-11.546, -0.059, -0.001], [-3.515, 2.827, -10.665]], "the_16_nearest_atoms_from_the_guest_by_charge_Å": {"+1": [["S", 1.52, -0.83, -1.54], ["Ge", 0.07, 0.43, 2.36], ["Ge", -2.26, -0.16, -1.01], ["Ge", 0.12, 2.59, -0.82], ["Se", 0.12, -2.06, 2.38], ["S", 2.36, 0.86, 2.48], ["Se", -2.41, 2.32, -1.12], ["Ge", 1.53, -3.17, -0.93], ["Se", -1.03, -3.4, -1.04], ["S", -1.72, -0.65, -3.31], ["Ge", 3.79, -0.32, -0.9], ["Ge", -2.39, -2.39, 1.98], ["S", 0.58, 2.2, -3.21], ["Ge", 0.61, -0.13, -3.92], ["Se", 3.45, 2.19, -1.02], ["S", -3.49, 0.84, 2.24]], "-1": [["Ge", -1.59, -1.23, -1.3], ["Ge", -0.47, 1.45, 1.85], ["S", 2.18, -0.35, -1.26], ["S", 0.81, -1.95, 1.93], ["Ge", 1.85, 2.0, -0.95], ["S", -1.74, 2.51, -1.32], ["Ge", -2.68, -1.35, 1.56], ["S", -2.8, 1.05, 2.04], ["S", -0.32, -3.48, -1.31], ["S", 3.07, 0.97, 1.9], ["S", -1.3, -0.37, -3.51], ["Ge", 3.18, -1.47, 1.57], ["S", 0.21, 0.94, 4.07], ["S", -0.48, 3.81, 1.89], ["Ge", 2.25, -0.67, -3.62], ["S", -4.08, -0.21, -1.41]], "-3": [["Ge", 0.96, -0.76, 2.16], ["S", -1.13, 0.97, -2.04], ["Ge", 2.39, 0.37, -1.14], ["Ge", 0.13, -2.35, -1.33], ["S", -2.43, -0.53, 1.24], ["S", 0.06, 2.51, 1.21], ["S", 2.46, -1.97, -1.92], ["Ge", -2.22, -2.84, 0.85], ["Ge", 2.36, 2.76, 0.87], ["S", -0.21, 0.21, 3.83], ["S", 3.74, -0.61, 0.94], ["S", 1.37, -3.55, 0.92], ["Ge", -3.54, 0.54, -1.68], ["Ge", -1.2, 3.43, -1.69], ["Ge", -3.26, 2.65, 0.9], ["S", -3.43, -1.89, -2.0]]}}}, "notes": {"on all the methods": ["Charges from +3 to −3 were calculated, in a supercell of 64 atoms whose images lie 11.5 Å apart. There, at one mean-value k-point, away from Γ, VASP relaxed 210 defect structures with PBEsol, and then, with r²SCAN+rVV10, the best at each charge that the defect held. A relaxation stops, often at its first step in the second functional, once it is predicted to gain under 4 meV more in the first or 8 meV in the second (16 after its first step), and that gain is counted. One that runs out of steps may have up to 50 meV left. The size correction (after Kumagai and Oba) uses a static permittivity of 17 to 21 by axis. Of the structures in PBEsol, 120 began from random places, at charges of +3, +2, +1, 0 and −1, and 19 of these came to no usable end. An earlier best structure at each such charge was also relaxed further in PBEsol, towards a tolerance of 0.2 meV. Where PBEsol left other forms near the best there, the lowest few were relaxed in r²SCAN+rVV10 too. Last, seven in PBEsol began from the best structure of a nearby charge. That stage, with its finds carried to nearby charges, lowered the first supercell's own state by 0.08 eV at 0 and 0.23 eV at −1. Since the first supercell's size can decide between close structures, six more of them, at charges of +3 and +1, were relaxed in r²SCAN+rVV10 in a larger one too. So were four that came of relaxing a winner's structure at a nearby charge in the first supercell, at charges of +3, +2, 0 and −1. For the charge +1 such a structure lies 0.15 eV (9% of HSE06's gap) below the earlier choice there, and 0.06 eV above it in the first supercell. It takes that one's place in both cells. Of those, one gave no usable comparison. Unless it was supplied later, a structure that was replaced didn't go on to the hybrids, in which it could be the lower. After all that, two more structures were supplied, since other runs of ours suggested a lower state or a further stable charge. At −2 and −3 there were two that we had reached by relaxations, at this charge or others, from a starting structure with the guest in a host atom's place and that atom beside it. Each was relaxed in r²SCAN+rVV10 in the first supercell and, if it was sound there, in the larger one, which decides. At −2 and −3 it gave the only state that the defect holds by itself in r²SCAN+rVV10. This study's search in PBEsol hadn't reached −2 and −3. Each form that we had reached so was also tried in PBEsol at any nearby charge where it seemed promising, and only the best were supplied.", "But for what was supplied, only its likeliest places and some random ones were calculated, so a lower one may have been missed.", "A guest that takes a host atom's site, and leaves that atom between the others, can count as this defect too, but the search often misses such forms. The values aren't compared with those of the two as separate defects, which may cost less.", "Only the nearest neighbours are listed, so longer bonds may be left out.", "Every value leaves out spin–orbit coupling, which in r²SCAN+rVV10 hardly changes the host's gap. It is strong in the 5d shell of Au, so any level or spin that involves that shell is less sure.", "The host was relaxed with its symmetry kept. On a coarser k-mesh that both codes took, VASP's gap with the supercell's PAW files differs from our DFT code's in HSE06 by +0.005 eV (+0.3%), and in DD-RSH-CAM by +0.045 eV (+2.9%). The conduction-band bottom is set by our DFT code's gap, so depths below it from VASP's cells would change by as much against VASP's own.", "DD-RSH-CAM's share of exact exchange comes from the electronic permittivity in r²SCAN, and wasn't made self-consistent. Fitted to the screening in the random-phase approximation on r²SCAN's bands, its inverse range is 1.26 Å⁻¹.", "The search can still miss a lower structure. In 91 settled defects of a random sample, twelve further random starting structures at each charge that they held lowered the least energy at some Fermi level by over 0.1 eV in 11, in r²SCAN's first supercell. The median of those falls was 0.4 eV (17% of the gap), and the largest 1.9 eV. Counting unstable charges too, 27 of 424 states fell by over 0.1 eV. This record's search had one more round than was tested there, and how often that still misses a structure wasn't measured.", "At a charge of 0 and −1, the search's last stage replaced its earlier state, for a gain of under 0.5 eV. That earlier state could still be the lower in a larger supercell or a hybrid.", "To scale any error here, 0.1 eV is 6.2% of this crystal's gap in HSE06. The tests and other runs of ours that the methods' notes cite mostly used earlier builds of the programs."], "on r²SCAN+rVV10": ["Aligned by the mean electrostatic potential, HSE06's valence-band top lies 0.19 eV below r²SCAN+rVV10's, and its conduction-band bottom 0.19 eV above r²SCAN+rVV10's, whose gap is 1.24 eV with the supercell's settings. Unless it is said below, a deep level stays put while those edges move, so its depth changes by that edge's shift.", "With r²SCAN+rVV10, VASP also relaxed the states that are stable or nearly so in a larger supercell, of 144 atoms whose images lie 15.3 Å apart, and corrected them likewise. That changed their energies by −0.16 eV at +3, −0.09 eV at +1, +0.01 eV at 0, −0.03 eV at −1, −0.10 eV at −2 and −0.28 eV at −3. In that cell they and the perfect crystal were last relaxed with four k-points in place of one, which by itself changed their energies by up to 0.02 eV. The results include those changes, while the structures and the relaxation that follows a capture are the first cell's. Any other charge takes the change of the nearest one that was repeated, or of that one's earlier structure where the larger cell chose another. Counting from the valence-band top, and with the structures that the larger cell chose, the first cell alone gave (+1/−1) at 1.01 eV; (−1/−3) at 1.19 eV. A still larger cell might move (−1/−3) by up to as much again, either way.", "The level (+1/−1) takes more than one electron at once (negative U), and there the charge 0 lies 0.14 eV higher. The level (−1/−3) takes more than one electron at once (negative U), and there the charge −2 lies 0.22 eV higher.", "At a charge of +1, it has 1 S at 2.31 Å and 3 Ge at 2.40 to 2.72 Å. At a charge of −1, it has 3 Ge at 2.39 to 2.89 Å and 2 S at 2.54 to 2.86 Å, and one Ge atom has moved 1.2 Å away from it. At a charge of −3, it has 3 Ge at 2.48 to 2.70 Å and 3 S at 2.53 to 2.79 Å, and one Ge atom has moved 1.6 Å away from it.", "At a charge of +3 it or the atoms near it can rearrange, but the best such structure that was found misses being stable by 0.10 eV where it comes nearest: it has 2 Ge at 2.39 to 2.48 Å and 2 S at 2.42 to 2.50 Å, and one Ge atom has moved 1.3 Å away from it.", "At a charge of −3 the defect can capture a hole from the valence-band top, which frees 0.85 eV. The atoms then move, by 3.5 amu^½ Å in mass-weighted distance, and give 0.19 eV to phonons, so the emission peaks at 0.66 eV. Of that relaxation, 0.04 eV is the correction for the cell's size, mostly for the ions' polarisation beyond it. The motion and its forces are only those within the cell. By the forces that set off that motion, the phonons' mean energy is 22 meV, and so the Huang–Rhys factor is 8.5. That makes the band 0.15 eV wide at half its height in the cold, and 0.24 eV at 300 K. The two states' parabolas cross 0.59 eV up, which is the classical barrier to capture without light. Any error in HSE06's gap passes into these energies. This capture is at the level (−2/−3), 0.85 eV above the valence-band top and 0.77 eV below the conduction-band bottom. That isn't among the levels above, since the state at a charge of −2 misses being stable by 0.22 eV where it comes nearest. In that state, with one unpaired electron and 42% of the atoms' spin on three Ge, it has 3 Ge at 2.48 to 2.76 Å and 3 S at 2.49 to 2.82 Å, and one Ge atom has moved 1.5 Å away from it. Stiff modes rule the phonons' mean energy, so the Huang–Rhys factor is a lower bound. This isn't the light of a transition within Au's own d or f shells, which wasn't calculated. In our tests of an earlier version of this method in GaN, emission peaks were 0.15 to 0.9 eV too low, or 4 to 26% of its gap.", "Where Au has a partly filled d or f shell, its levels are less sure, since r²SCAN misplaces such a shell. The study stops at a charge of −3, though the defect may have room for more electrons. So a level may be missing, and the formation energy too high where the Fermi level is high.", "These further numbers aren't settled. At a charge of +2 the search for a trapped electron found one that is bound by 1.47 eV, but only 18% of it lies on its leading atom.", "With the Fermi level less than 0.01 eV below the conduction-band bottom its energy is below zero, so it would form until it had pushed the Fermi level back.", "The chemical potentials rest on energies at 0 K in r²SCAN+rVV10, by our DFT code, of the elements, the host and any competing phases, each relaxed within its symmetry and searched for lower magnetic states in small cells. Those phases were picked from lists of known and predicted crystals by earlier calculations and learned potentials' estimates, so one may have been missed. Unmeasured cells that seem to be only the host with a little of the guest weren't counted."], "on HSE06": ["Our DFT code then relaxed the perfect cell and seven of the defect's structures in HSE06, on the same lattice but without dispersion forces. The perfect cell's atoms moved by up to 0.02 Å, which gained 0.02 eV, and the defect's structures were given the same moves beforehand. The valence-band top and the gap of 1.64 eV are HSE06's by our DFT code for the crystal's own cell, whose atoms were relaxed likewise, but on a k-mesh and with its symmetry kept. That widened the gap by 0.02 eV.", "At each structure's end our DFT code searched for a lower electronic state, with the net spin free. The atoms were held in that search, so it can miss a state that is lower only once they have moved. For the states that count it found none more than 0.03 eV lower.", "Last, this hybrid relaxed the defect straight from each supplied structure. At −2 and −3 that gave the state that counts, whose gain on relaxing is from there.", "With r²SCAN+rVV10, VASP also relaxed the states that are stable or nearly so in a larger supercell, of 144 atoms whose images lie 15.3 Å apart, and corrected them likewise. That changed their energies by −0.16 eV at +3, −0.09 eV at +1, +0.01 eV at 0, −0.03 eV at −1, −0.10 eV at −2 and −0.28 eV at −3. In that cell they and the perfect crystal were last relaxed with four k-points in place of one, which by itself changed their energies by up to 0.02 eV. HSE06 wasn't run in that cell, and its energies at those charges are given the same changes. A still larger cell might move a level by up to as much again, either way. Any other charge takes the change of the nearest one that was repeated, or of that one's earlier structure where the larger cell chose another.", "As the Fermi level rises through the gap, the defect's charge goes from +1 to −1, then −3. (+1/−1) lies 1.10 eV above the valence-band top and 0.54 eV below the conduction-band bottom. It takes more than one electron at once (negative U), and there the charge 0 lies 0.19 eV higher. (−1/−3) lies 1.18 eV above the valence-band top and 0.46 eV below the conduction-band bottom. It takes more than one electron at once (negative U), and there the charge −2 lies 0.32 eV higher.", "Counting from the valence-band top, the study from r²SCAN+rVV10's energies, in HSE06's gap of 1.62 eV on r²SCAN's structure, has (+1/−1) at 1.04 eV; (−1/−3) at 1.07 eV.", "At a charge of +1, it has 1 S at 2.33 Å and 3 Ge at 2.41 to 2.76 Å. At a charge of −1, it has 3 Ge at 2.40 to 2.91 Å and 2 S at 2.53 to 2.88 Å, and one Ge atom has moved 1.1 Å away from it. At a charge of −3, it has 3 Ge at 2.48 to 2.75 Å and 3 S at 2.50 to 2.78 Å, and one Ge atom has moved 1.5 Å away from it.", "At a charge of +3 it can rearrange, but the best such structure that was found misses being stable by 0.05 eV where it comes nearest: it has 2 Ge at 2.38 to 2.48 Å and 2 S at 2.41 to 2.46 Å, and one Ge atom has moved 1.3 Å away from it.", "The defect's own relaxation in HSE06 gained 0.02 eV at +3, 0.02 eV at +1, 0.02 eV at 0, 0.03 eV at −1, 0.02 eV at −2 and 0.03 eV at −3.", "The following capture's numbers are only for information, and aren't settled, since one of its two states isn't counted as stable. At a charge of −3 the defect can capture a hole from the valence-band top, which frees 0.86 eV. The atoms then move, by 3.6 amu^½ Å in mass-weighted distance, and give 0.21 eV to phonons, so the emission peaks at 0.65 eV. Of that relaxation, 0.04 eV is the correction for the cell's size, mostly for the ions' polarisation beyond it. The motion and its forces are only those within the cell. By the forces that set off that motion, the phonons' mean energy is 23 meV, and so the Huang–Rhys factor is 9.1. That makes the band 0.16 eV wide at half its height in the cold, and 0.25 eV at 300 K. The two states' parabolas cross 0.51 eV up, which is the classical barrier to capture without light. Any error in HSE06's gap passes into these energies. This capture is at the level (−2/−3), 0.86 eV above the valence-band top and 0.78 eV below the conduction-band bottom. That isn't among the levels above, since the state at a charge of −2 misses being stable by 0.32 eV where it comes nearest. In that state, with one unpaired electron and 44% of the atoms' spin on three Ge, it has 3 S at 2.47 to 2.82 Å and 3 Ge at 2.48 to 2.79 Å, and one Ge atom has moved 1.5 Å away from it.", "Where Au has a partly filled d or f shell, its levels are less sure, since its starting structures and spins come mostly from semilocal functionals, and a hybrid too can misplace such a shell. The study stops at a charge of −3, though the defect may have room for more electrons. So a level may be missing where the Fermi level is high.", "These further numbers aren't settled. A state at a charge of +2 isn't counted, since a carrier is held only weakly or loosely, and a distortion that wasn't calculated might trap it. If it is counted, then by HSE06's own states, at +3, +2, +1, 0, −1, −2 and −3, the uncounted state at a charge of +2 misses being stable by 0.14 eV."], "on DD-RSH-CAM": ["Our DFT code then relaxed the perfect cell and seven of the defect's structures in DD-RSH-CAM, on the same lattice but without dispersion forces. The perfect cell's atoms moved by up to 0.01 Å, which gained 0.01 eV, and the defect's structures were given the same moves beforehand. The valence-band top and the gap of 1.57 eV are DD-RSH-CAM's by our DFT code for the crystal's own cell, whose atoms were relaxed likewise, but on a k-mesh and with its symmetry kept. That widened the gap by 0.01 eV. DD-RSH-CAM's share of exact exchange falls from 100% at short range to 9% at long range, which is the inverse of the crystal's electronic permittivity, and is half way between at 0.4 Å.", "At each structure's end our DFT code searched for a lower electronic state, with the net spin free. The atoms were held in that search, so it can miss a state that is lower only once they have moved. For the states that count it found none more than 0.03 eV lower.", "Last, this hybrid relaxed the defect straight from each supplied structure. At −2 and −3 that gave the state that counts, whose gain on relaxing is from there.", "With r²SCAN+rVV10, VASP also relaxed the states that are stable or nearly so in a larger supercell, of 144 atoms whose images lie 15.3 Å apart, and corrected them likewise. That changed their energies by −0.16 eV at +3, −0.09 eV at +1, +0.01 eV at 0, −0.03 eV at −1, −0.10 eV at −2 and −0.28 eV at −3. In that cell they and the perfect crystal were last relaxed with four k-points in place of one, which by itself changed their energies by up to 0.02 eV. DD-RSH-CAM wasn't run in that cell, and its energies at those charges are given the same changes. A still larger cell might move a level by up to as much again, either way. Any other charge takes the change of the nearest one that was repeated, or of that one's earlier structure where the larger cell chose another.", "As the Fermi level rises through the gap, the defect's charge goes from +1 to −1, then −3. (+1/−1) lies 1.10 eV above the valence-band top and 0.47 eV below the conduction-band bottom. It takes more than one electron at once (negative U), and there the charge 0 lies 0.20 eV higher. (−1/−3) lies 1.18 eV above the valence-band top and 0.40 eV below the conduction-band bottom. It takes more than one electron at once (negative U), and there the charge −2 lies 0.29 eV higher.", "Counting from the valence-band top, the study from r²SCAN+rVV10's energies, in HSE06's gap of 1.6 eV, has (+1/−1) at 1.04 eV; (−1/−3) at 1.07 eV. That puts (+1/−1) 0.58 eV and (−1/−3) 0.55 eV below HSE06's conduction-band bottom.", "At a charge of +1, it has 1 S at 2.35 Å and 3 Ge at 2.42 to 2.76 Å. At a charge of −1, it has 3 Ge at 2.42 to 2.91 Å and 2 S at 2.55 to 2.89 Å, and one Ge atom has moved 1.2 Å away from it. At a charge of −3, it has 3 Ge at 2.50 to 2.76 Å and 3 S at 2.53 to 2.80 Å, and one Ge atom has moved 1.6 Å away from it.", "At a charge of +3 it can rearrange, but the best such structure that was found misses being stable by 0.11 eV where it comes nearest: it has 2 Ge at 2.40 to 2.50 Å and 2 S at 2.42 to 2.48 Å, and one Ge atom has moved 1.3 Å away from it.", "The defect's own relaxation in DD-RSH-CAM gained 0.01 eV at +3, 0.03 eV at +1, 0.03 eV at 0, 0.03 eV at −1, 0.03 eV at −2 and 0.04 eV at −3.", "The following capture's numbers are only for information, and aren't settled, since one of its two states isn't counted as stable. At a charge of −3 the defect can capture a hole from the valence-band top, which frees 0.89 eV. The atoms then move, by 3.6 amu^½ Å in mass-weighted distance, and give 0.19 eV to phonons, so the emission peaks at 0.69 eV. Of that relaxation, 0.04 eV is the correction for the cell's size, mostly for the ions' polarisation beyond it. The motion and its forces are only those within the cell. By the forces that set off that motion, the phonons' mean energy is 22 meV, and so the Huang–Rhys factor is 8.8. That makes the band 0.15 eV wide at half its height in the cold, and 0.24 eV at 300 K. The two states' parabolas cross 0.62 eV up, which is the classical barrier to capture without light. Any error in DD-RSH-CAM's gap passes into these energies. This capture is at the level (−2/−3), 0.89 eV above the valence-band top and 0.68 eV below the conduction-band bottom. That isn't among the levels above, since the state at a charge of −2 misses being stable by 0.29 eV where it comes nearest. In that state, with one unpaired electron and 42% of the atoms' spin on three Ge, it has 3 Ge at 2.50 to 2.80 Å and 3 S at 2.50 to 2.83 Å, and one Ge atom has moved 1.5 Å away from it.", "Where Au has a partly filled d or f shell, its levels are less sure, since its starting structures and spins come mostly from semilocal functionals, and a hybrid too can misplace such a shell. The study stops at a charge of −3, though the defect may have room for more electrons. So a level may be missing where the Fermi level is high.", "These further numbers aren't settled. A state at a charge of +2 isn't counted, since a carrier is held only weakly or loosely, and a distortion that wasn't calculated might trap it. If it is counted, then by DD-RSH-CAM's own states, at +3, +2, +1, 0, −1, −2 and −3, the uncounted state at a charge of +2 misses being stable by 0.13 eV."]}, "run_times": ["HSE06 single point, with a search for lower states, in our DFT code (64 atoms): 227 s on 8 vCPUs (AMD EPYC).", "HSE06 relaxation, with a search for lower states, in our DFT code, 6 runs (64 to 65 atoms): 268 to 1,146 s each on 8 vCPUs (AMD EPYC, Intel Xeon).", "HSE06 band edges of the host in our DFT code, 2 runs (16 atoms): 45 to 98 s each on 16 vCPUs (Intel Xeon).", "HSE06 relaxation of the host's own cell in our DFT code (16 atoms): 64 s on 8 vCPUs (Intel Xeon).", "DD-RSH-CAM single point, with a search for lower states, in our DFT code (64 atoms): 594 s on 8 vCPUs (Intel Xeon).", "DD-RSH-CAM relaxation, with a search for lower states, in our DFT code, 6 runs (64 to 65 atoms): 510 to 3,358 s each on 8 vCPUs (Intel Xeon).", "DD-RSH-CAM band edges of the host in our DFT code, 2 runs (16 atoms): 66 to 135 s each on 16 vCPUs (Intel Xeon).", "DD-RSH-CAM relaxation of the host's own cell in our DFT code (16 atoms): 215 s on 8 vCPUs (Intel Xeon).", "HSE06 relaxation, with a search for lower states, in our DFT code, 2 runs (65 atoms): 16 to 27 s each on one H100.", "HSE06 single point, with a search for lower states, in our DFT code (65 atoms): 16 s on one H100.", "DD-RSH-CAM relaxation, with a search for lower states, in our DFT code, 2 runs (65 atoms): 24 to 35 s each on one H100.", "DD-RSH-CAM single point, with a search for lower states, in our DFT code (65 atoms): 23 s on one H100.", "HSE06 single point of a reference in our DFT code (1 atoms): 9 s on 8 vCPUs (AMD EPYC).", "r²SCAN+rVV10 single point, with a search for lower states, in our DFT code, 4 runs (64 to 65 atoms): 83 to 160 s each on 8 vCPUs (AMD EPYC, AMD EPYC 9755, Intel Xeon).", "r²SCAN+rVV10 single point of a reference in our DFT code (1 atoms): 4 s on 8 vCPUs (AMD EPYC).", "G₀W₀ of the host in our DFT code (16 atoms): 107 s on 16 vCPUs (Intel Xeon).", "G₀W₀ of a doped supercell in our DFT code, 2 runs (65 atoms): 80 to 82 s each on 16 vCPUs (AMD EPYC)."]}